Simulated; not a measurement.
{"formula": "Sc3Rh2Ga9", "space_group": "Immm", "property": "relaxed structure and formation energy", "method": {"name": "r²SCAN", "program": "dft", "known_error": "On alloys and other crystals with few anions or none in our tests, it missed measured formation enthalpies by 0.05 eV per atom and volumes by 1.5% on average. Its competing phases and elements may have used any of our builds. Put on one zero, their energies agreed within 0.13 meV per atom in nine of ten, but about one magnetic run in fifty ended in another state."}, "notes": ["A learned potential took the relaxation's first steps, and DFT finished it. No distortion of lower symmetry was looked for, except any that an order of spins or orbitals brings, so the crystal may be unstable against one.", "The hull is built from a list of measured and predicted phases of these elements, in the same method. Most of those were relaxed by a learned potential and then loosely by DFT, which in a few left the potential's cell as it was.", "In our tests the cohesive energies of 22 transition metals missed by 0.4 eV per atom on average, and a compound carries its elements' errors in proportion.", "The states at the Fermi level are averaged over about 0.1 eV.", "A label such as Sc1 counts that element's sites, in the structure's order.", "The formation energy is relative to hcp Sc (ferromagnetic in r²SCAN, unlike the real metal; the moments lower that metal by about 40 meV per Sc atom), fcc Rh and α-Ga.", "Our list of phases has no other structure of this formula, so none was compared."], "values": {"formation_energy_eV_per_atom": -0.669, "energy_above_hull_meV_per_atom": 20, "cohesive_energy_eV_per_atom": 4.13, "band_gap_eV": 0.0, "states_at_fermi_level_per_eV_per_atom": 0.31, "unenhanced_sommerfeld_coefficient_mJ_per_K2_per_mol_of_atoms": 0.74, "density_g_per_cm3": 7.02, "volume_Å3_per_atom": 16.36, "magnetic_order": "none", "dimensions_of_bonding": 3, "is_polar": false, "nearest_neighbours_Å": {"Ga–Ga": 2.47, "Rh–Ga": 2.57, "Sc–Rh": 2.91, "Sc–Ga": 2.96}, "neighbours": {"Sc1": "12 Ga (8 at 3.00 and 4 at 3.12 Å) and 2 Sc at 3.54 Å", "Sc2": "2 Rh at 2.91 Å, 14 Ga at 2.96 to 3.49 Å and 1 Sc at 3.54 Å", "Rh": "8 Ga (2 at 2.57, 2 at 2.60 and 4 at 2.66 Å) and 2 Sc at 2.91 Å", "Ga1": "4 Ga at 2.59 Å, 4 Rh at 2.60 Å and 4 Sc at 3.19 Å", "Ga2": "4 Ga (2 at 2.51, 1 at 2.59 and 1 at 2.64 Å), 2 Rh at 2.66 Å and 4 Sc (2 at 2.98, 1 at 3.12 and 1 at 3.26 Å)", "Ga3": "4 Ga (1 at 2.47, 2 at 2.51 and 1 at 2.64 Å), 1 Rh at 2.57 Å and 4 Sc (2 at 2.96 and 2 at 3.00 Å)"}, "shortest_distances_of_other_pairs_Å": {"Rh–Rh": 3.18}, "lowest_mixture_of_other_formulas": [{"formula": "ScRhGa5", "space_group": "P4/mmm", "share_of_atoms": 0.458, "formation_energy_eV_per_atom": -0.584, "structure_is_by_analogy": true}, {"formula": "Sc3RhGa5", "space_group": "P-62m", "share_of_atoms": 0.375, "formation_energy_eV_per_atom": -0.812, "structure_is_by_analogy": true}, {"formula": "Sc2Rh3Ga9", "space_group": "C2/c", "share_of_atoms": 0.167, "formation_energy_eV_per_atom": -0.7, "structure_is_from": "Alexandria"}], "energy_above_that_mixture_meV_per_atom": 20}, "structure": {"cell": {"a": 4.115, "b": 9.325, "c": 11.938}, "sites": [["Sc", "2a", 0, 0, 0], ["Sc", "4i", 0, 0, 0.2962], ["Rh", "4h", 0, 0.1705, 0.5], ["Ga", "2d", 0.5, 0, 0.5], ["Ga", "8l", 0, 0.2849, 0.1374], ["Ga", "8l", 0, 0.3675, 0.3493]], "relaxed_in": "r²SCAN", "before_relaxation": {"source": "a calculated one from the Alexandria database", "space_group": "Immm", "cell": {"a": 4.159, "b": 9.416, "c": 12.005}, "sites": [["Sc", "2a", 0, 0, 0], ["Sc", "4i", 0, 0, 0.2956], ["Rh", "4h", 0, 0.1694, 0.5], ["Ga", "2d", 0.5, 0, 0.5], ["Ga", "8l", 0, 0.2852, 0.138], ["Ga", "8l", 0, 0.3676, 0.3499]]}}, "notes_on_the_results": {"notes": ["The relaxed crystal is itself among the listed phases, one from Alexandria.", "No lower state came from starting with parallel or opposed spins."]}, "run_times": {"relaxation_and_ground_state": ["The learned potential PET-MAD, first guess at the structure, which DFT may not use (14 atoms): 19 s on 4 vCPUs (AMD EPYC).", "r²SCAN single point, 10 runs (14 atoms): from 6 s (135 k-points, light settings) to 46 s (432 k-points) on 4 vCPUs, summing to 3.9 min.", "r²SCAN single point, 4 runs (28 atoms, spin-polarised, light settings): from 15 s (80 k-points) to 49 s (72 k-points) on 16 vCPUs, summing to 1.8 min.", "r²SCAN relaxation (14 atoms, 160 k-points, 5 steps): 36 s on 16 vCPUs (Intel Xeon).", "r²SCAN single point with band energies (14 atoms, 288 k-points, bands at 204 k-points): 44 s on 4 vCPUs (Intel Xeon 6975P-C).", "Together these used 58 vCPU-minutes."]}}